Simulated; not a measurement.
{"formula": "Sr3Cr2ZrO9", "space_group": "C2", "property": "band gap and magnetic moments under pressure", "method": {"name": "r²SCAN+U (U = 1 eV on Cr), from cells of slightly less and more volume with the shape and atoms relaxed, at 0 K", "program": "dft", "known_error": "In our tests of r²SCAN on nine mostly stiff crystals without moments, the gap's dE/d ln V was on average 1.0 eV from the measured one and its dE/dP 7 meV per GPa, though a soft crystal's error per GPa can be many times that, and those tests say nothing of a magnet's slopes."}, "notes": ["The remaining notes are on the crystal's structure and ground state.", "r²SCAN+U can choose the wrong magnetic order, or give one to a crystal that really has none.", "With a U, an order of the d orbitals can distort a crystal far more than it really does."], "caution": "Some of these results are doubtful; see the notes after them.", "structure": {"cell": {"a": 9.55, "b": 5.575, "c": 6.814, "beta": 90.83}, "sites": [["Sr", "2a", 0, 0, 0], ["Sr", "4c", 0.1679, 0.4989, 0.6769], ["Cr", "4c", 0.165, 0.4966, 0.1582], ["Zr", "2b", 0, 0.9994, 0.5], ["O", "2a", 0, 0.5065, 0], ["O", "4c", 0.0832, 0.2541, 0.32], ["O", "4c", 0.0843, 0.7364, 0.3225], ["O", "4c", 0.1781, 0.0008, 0.6751], ["O", "4c", 0.2484, 0.262, 0.0014]], "relaxed_in": "r²SCAN+U (U = 1 eV on Cr)", "starting_structure": "a calculated one from the Alexandria database"}, "values": {"gap_slope_with_pressure_meV_per_GPa": -0.6, "gap_slope_with_log_volume_eV": 0.11, "least_direct_gap_slope_with_log_volume_eV": 0.06, "log_moment_slope_with_log_volume": 0.49, "hydrostatic_bulk_modulus_GPa": 175}, "ground_state": {"method": "r²SCAN+U", "program": "dft", "energy_above_hull_meV_per_atom": 32, "band_gap_eV": 0.8, "magnetic_order": "antiferromagnetic"}, "notes_on_the_results": {"notes": ["With 2% less and more volume (steps of 0.02 in ln V), and the shape and atoms relaxed, in the same magnetic order, the pressure changes by +3.66 and −3.32 GPa, which is a bulk modulus of 175 GPa. Each 1% of volume changes a by 0.31%, b by 0.34% and c by 0.34%, and the angles too.", "The r²SCAN+U gap changes by −2 meV when squeezed and by +2 meV when stretched, so dE/d ln V is 0.11 eV and dE/dP is −0.6 meV per GPa.", "The least direct gap changes by −1 meV when squeezed and by +1 meV when stretched, so its dE/d ln V is 0.06 eV and its dE/dP is −0.4 meV per GPa.", "The integral of the spin density's size, which is 0.30 μB per atom, changes by −0.97% when squeezed and by +0.99% when stretched, so d ln m/d ln V is 0.49.", "A slope of under 1 eV in the volume is within the method's error, so even its sign is unsure.", "The remaining notes are on the crystal's structure and ground state.", "The crystal's relaxation began in space group P-3m1 with 15 atoms in the primitive cell, and didn't keep that symmetry.", "In our tests on oxides of tetravalent or pentavalent Cr, so narrow a gap in r²SCAN with a U was typically a quarter of HSE06's. So it may be several times too narrow, though the only one that we could set against measurement was too wide."]}, "run_times": {"this_property": ["r²SCAN+U relaxation in a fixed cell, 9 runs (30 atoms, 120 k-points, spin-polarised): from 94 s (1 step) to 7.2 min (7 steps) on 16 vCPUs (AMD EPYC), summing to 46 min.", "r²SCAN+U single point with band energies, 3 runs (30 atoms, 120 k-points, spin-polarised): from 96 s (bands at 37 k-points) to 1.9 min (bands at 74 k-points) on 16 vCPUs (AMD EPYC), summing to 5.3 min.", "Together these used 14 vCPU-hours."]}}